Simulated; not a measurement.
{"formula": "K2Bi2SnSe6", "space_group": "P-31m", "property": "spin–orbit splittings at the band edges", "method": {"name": "r²SCAN with spin–orbit coupling", "program": "dft", "known_error": "In our tests on 11 semiconductors with no atom heavier than tellurium, r²SCAN's split-off energies were typically 5% under the measured ones (in Carrier and Wei, arXiv:cond-mat/0403409), while its gaps are usually too narrow, and its spin splittings have had only one test against measurement (Sakano et al., arXiv:1205.3005)."}, "notes": ["The bands, and so the gap, were made self-consistent with spin–orbit coupling, with no atom moved.", "The crystal has an inversion, which with time reversal keeps every level twofold, so no band's spins are split."], "caution": "The crystal's structure or ground state is in some doubt; see the notes after the results.", "values": {"r²SCAN_gap_without_the_coupling_eV": 0.94, "r²SCAN_gap_with_the_coupling_eV": 0.88, "valence_top_at": "L", "conduction_bottom_at": "H", "valence_spin_splitting_meV": 0, "valence_spin_splitting_coefficient_α_eV_Å": 0, "conduction_spin_splitting_meV": 0, "conduction_spin_splitting_coefficient_α_eV_Å": 0}, "structure": {"cell": {"a": 7.084, "c": 7.784}, "sites": [["K", "2c", "1/3", "2/3", 0], ["Bi", "2d", "1/3", "2/3", 0.5], ["Sn", "1b", 0, 0, 0.5], ["Se", "6k", 0.3079, 0, 0.291]], "relaxed_in": "r²SCAN+rVV10", "starting_structure": "a calculated one, made by putting other elements into a structure from the Materials Project or the Crystallography Open Database and relaxing it with the learned potential PET-OMat"}, "ground_state": {"method": "r²SCAN+rVV10", "program": "dft", "energy_above_hull_meV_per_atom": 37, "magnetic_order": "none"}, "notes_on_the_results": {"notes": ["Without the coupling, neither edge is a threefold level that lies clear of the other bands, so no split-off energy is given.", "The remaining notes are on the crystal's structure and ground state.", "Spin–orbit coupling narrows the gap in r²SCAN+rVV10 little, if at all. In our tests on such compounds of Pb, Bi or Po, that gap was typically 20 to 30% narrower than HSE06's, which may itself be too wide."]}, "run_times": {"this_property": ["r²SCAN single point, 2 runs (11 atoms): 12 s (48 k-points) and 24 s (150 k-points) on 4 vCPUs (Intel Xeon).", "r²SCAN single point with band energies, 2 runs (11 atoms, 81 k-points): 11 s (bands at 68 k-points) and 20 s (bands at 54 k-points) on 16 vCPUs (Intel Xeon).", "r²SCAN single point with band energies (11 atoms, 81 k-points, bands at 42 k-points): 49 s on 4 vCPUs (Intel Xeon).", "r²SCAN+SOC single point with band energies (11 atoms, 4×4×4 k-mesh, with a search for the band edges over many further k-points): 25 s on 16 vCPUs (Intel Xeon).", "Together these used 21 vCPU-minutes."]}}